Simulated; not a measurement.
{"formula": "Li3Co(BO3)2", "space_group": "P-1", "property": "orbital make-up of the electronic states", "method": {"name": "r²SCAN+U (U = 2.3 eV on Co), with Löwdin's projections of the states", "program": "our DFT code", "known_error": "In our tests on eleven compounds of Cr to Ni, VASP's U, which acts on other orbitals than our DFT code's, gave the d states 1 to 9 points more of the valence edge, in one made the lowest empty state another band's, and moved the d states' centre up by up to 0.4 eV and the anion's p down by up to 0.6 in the five where those were compared, while another choice of orbitals often changes a share by 10 to 60% of itself."}, "notes": ["Our DFT code projects the states on free atoms' orbitals, made orthogonal by Löwdin's method, and our own script averages over energy, so counts and shares are approximate.", "A shell's centre is the mean energy of the middle 80% of its filled states, over all its element's atoms, and its marks are the means around their 10% and 90% points. Its count includes its share of the bonds, so a formally empty shell has one too.", "What a shell has below the lowest energy that is counted, as in the 2s bands of N, O and F, is left out, so its count can be short.", "Energies are from the valence-band top, and states are counted down to −12 eV. A shell may have gaps between its marks, so its centre is a mean and needn't be a level. Weight in a distant band can pull a mark far out, and the centre too.", "The U lowers the filled states of the shell that it acts on and raises the empty ones, so these figures depend on its size.", "The shares of the highest filled and the lowest empty state are means over any states that are degenerate with them. Those within 0.3 eV can differ, since a flatter band nearby can outweigh that state.", "The rest of the states lies in shells that aren't named, such as most elements' outer s, or in no orbital, as between the atoms. Most metals' empty p shells aren't projected on, so their neighbours' counts and shares take in part of that weight.", "The remaining notes are on the crystal's structure and ground state.", "In our tests on oxides, the gap in r²SCAN with a U missed measured ones by 0.5 eV on average, and was about as often too wide as too narrow.", "r²SCAN+U can choose the wrong magnetic order, or give one to a crystal that really has none."], "caution": "The crystal's structure or ground state is in some doubt; see the notes after the results.", "values": {"filled_shells": {"Co 3d": {"electrons_per_atom": 6.8, "centre_eV": -4.48, "lower_mark_eV": -7.1, "upper_mark_eV": -1.0}, "B 2p": {"electrons_per_atom": 1.0, "centre_eV": -4.2, "lower_mark_eV": -5.9, "upper_mark_eV": -2.2}, "O 2p": {"electrons_per_atom": 5.1, "centre_eV": -2.64, "lower_mark_eV": -5.8, "upper_mark_eV": -0.5}}, "shares_within_0.3_eV_of_the_valence_band_top_percent": {"O 2p": 86, "Co 3d": 11, "the rest": 2}, "shares_within_0.3_eV_of_the_conduction_band_bottom_percent": {"Co 3d": 79, "O 2p": 19, "B 2p": 1, "the rest": 1}, "shares_of_the_highest_filled_state_percent": {"O 2p": 85, "Co 3d": 13, "the rest": 2}, "shares_of_the_lowest_empty_state_percent": {"Co 3d": 81, "O 2p": 17, "B 2p": 1, "the rest": 1}}, "structure": {"cell": {"a": 4.976, "b": 6.197, "c": 7.831, "alpha": 75.05, "beta": 89.27, "gamma": 89.04}, "sites": [["Li", "2i", 0.161, 0.2564, 0.3977], ["Li", "2i", 0.1792, 0.9623, 0.7405], ["Li", "2i", 0.3226, 0.0967, 0.0759], ["Co", "2i", 0.3526, 0.4477, 0.7369], ["B", "2i", 0.166, 0.6753, 0.093], ["B", "2i", 0.3422, 0.831, 0.4278], ["O", "2i", 0.1147, 0.3203, 0.9101], ["O", "2i", 0.1991, 0.9897, 0.3152], ["O", "2i", 0.2346, 0.7242, 0.5938], ["O", "2i", 0.2852, 0.5125, 0.2279], ["O", "2i", 0.3072, 0.8271, 0.9737], ["O", "2i", 0.3908, 0.2242, 0.6058]], "relaxed_in": "r²SCAN+U (U = 2.3 eV on Co)", "starting_structure": "a calculated one from the Alexandria database"}, "ground_state": {"method": "r²SCAN+U", "program": "our DFT code", "energy_above_hull_meV_per_atom": 75, "magnetic_order": "antiferromagnetic"}, "notes_on_the_results": {"notes": ["The remaining notes are on the crystal's structure and ground state.", "The electrons with a U may settle in several states, and this is the lowest that a search found in this cell."]}, "run_times": {"this_property": ["Our DFT code, r²SCAN+U single point with density of states (48 atoms, 4×4×4 k-mesh, 8×8×8 k-mesh for the density of states, spin-polarised): 8.3 min on 16 vCPUs (Intel Xeon)."]}}